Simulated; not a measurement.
{"formula": "Au14InSn", "space_group": "P4/mmm", "property": "relaxed structure and formation energy", "method": {"name": "r²SCAN", "program": "dft", "known_error": "On alloys and other crystals with few anions or none in our tests, it missed measured formation enthalpies by 0.05 eV per atom and volumes by 1.5% on average. Its competing phases and elements may have used any of our builds. Put on one zero, their energies agreed within 0.13 meV per atom in nine of ten, but about one magnetic run in fifty ended in another state."}, "notes": ["A learned potential took the relaxation's first steps, and DFT finished it. No distortion of lower symmetry was looked for, except any that an order of spins or orbitals brings, so the crystal may be unstable against one.", "The values with spin–orbit coupling rest on a further run, with no atom moved. All the others leave it out.", "The hull is built from a list of measured and predicted phases of these elements, in the same method. Most of those were relaxed by a learned potential and then loosely by DFT, which in a few left the potential's cell as it was.", "In our tests the cohesive energies of 22 transition metals missed by 0.4 eV per atom on average, and a compound carries its elements' errors in proportion.", "The states at the Fermi level are averaged over about 0.1 eV.", "A label such as Au1 counts that element's sites, in the structure's order.", "The formation energy is relative to fcc Au, tetragonal In and grey Sn.", "Our list of phases has no other structure of this formula, so none was compared.", "r²SCAN puts grey tin, the reference for Sn, about 0.1 eV per atom too far below white tin, the metal (against the real difference in Mehl et al., arXiv:2010.07168). So a metal's formation energy can be about 0.1 eV too high for each Sn atom, as our fit to measured intermetallics also finds, with a wide scatter. That changes its energy above the hull only where elemental Sn is a competing phase."], "caution": "Some of these results are doubtful; see the notes after them.", "values": {"formation_energy_eV_per_atom": -0.021, "energy_above_hull_meV_per_atom": 32, "cohesive_energy_eV_per_atom": 3.37, "band_gap_eV": 0.0, "states_at_fermi_level_per_eV_per_atom": 0.27, "unenhanced_sommerfeld_coefficient_mJ_per_K2_per_mol_of_atoms": 0.63, "density_g_per_cm3": 17.16, "volume_Å3_per_atom": 18.09, "magnetic_order": "none", "formation_energy_with_spin_orbit_eV_per_atom": -0.017, "band_gap_with_spin_orbit_eV": 0.0, "states_at_fermi_level_with_spin_orbit_per_eV_per_atom": 0.29, "dimensions_of_bonding": 3, "is_polar": false, "nearest_neighbours_Å": {"Au–Au": 2.9, "Au–In": 2.94, "Au–Sn": 2.96}, "neighbours": {"Au1, Au2 and Au4": "12 Au at 2.90 to 2.98 Å [cuboctahedron]", "Au3": "8 Au at 2.95 Å, 2 In at 2.98 Å and 2 Sn at 2.98 Å [cuboctahedron]", "Au5": "10 Au at 2.90 to 3.00 Å, 1 In at 2.94 Å and 1 Sn at 2.96 Å [cuboctahedron]", "In": "12 Au (8 at 2.94 and 4 at 2.98 Å) [cuboctahedron]", "Sn": "12 Au (8 at 2.96 and 4 at 2.98 Å) [cuboctahedron]"}, "lowest_mixture_of_other_formulas": [{"formula": "Au", "share_of_atoms": 0.75}, {"formula": "Au2InSn", "space_group": "P2_1/m", "share_of_atoms": 0.25, "formation_energy_eV_per_atom": -0.214, "structure_is_from": "Alexandria"}], "energy_above_that_mixture_meV_per_atom": 32}, "structure": {"cell": {"a": 5.967, "c": 8.131}, "sites": [["Au", "1a", 0, 0, 0], ["Au", "1c", 0.5, 0.5, 0], ["Au", "2e", 0, 0.5, 0.5], ["Au", "2f", 0, 0.5, 0], ["Au", "8r", 0.2487, 0.2487, 0.2464], ["In", "1b", 0, 0, 0.5], ["Sn", "1d", 0.5, 0.5, 0.5]], "relaxed_in": "r²SCAN", "before_relaxation": {"source": "a calculated one from the Alexandria database", "space_group": "Amm2", "cell": {"a": 9.575, "b": 6.249, "c": 10.008}, "sites": [["Au", "2a", 0, 0, 0], ["Au", "2a", 0, 0, 0.4988], ["Au", "4c", 0.2468, 0, 0.1772], ["Au", "4c", 0.2496, 0, 0.6756], ["Au", "4d", 0, 0.2475, 0.7474], ["Au", "4e", 0.5, 0.2498, 0.2563], ["Au", "8f", 0.2459, 0.2492, 0.4253], ["In", "2b", 0.5, 0, 0.5033], ["Sn", "2b", 0.5, 0, 0.0039]]}}, "notes_on_the_results": {"notes": ["The crystal's relaxation moved far from the starting structure.", "The crystal's relaxation began in space group Amm2 with 16 atoms in the primitive cell, and ended within 0.03 Å of the higher symmetry of space group P4/mmm.", "No lower state came from starting with parallel spins."]}, "run_times": {"relaxation_and_ground_state": ["The learned potential PET-MAD, first guess at the structure, which DFT may not use (16 atoms): 18 s on 4 vCPUs (AMD EPYC).", "r²SCAN single point, 2 runs (16 atoms): 24 s (108 k-points, light settings) and 29 s (32 k-points, spin-polarised) on 4 vCPUs (Intel Xeon).", "r²SCAN single point, 2 runs (16 atoms, 108 k-points, spin-polarised, light settings): 17 to 26 s each on 16 vCPUs (Intel Xeon).", "r²SCAN relaxation, 3 runs (16 atoms): from 40 s (144 k-points, 5 steps) to 2.2 min (784 k-points, 8 steps) on 16 vCPUs (Intel Xeon), summing to 4.7 min.", "r²SCAN single point with band energies (16 atoms, 150 k-points, bands at 145 k-points): 53 s on 16 vCPUs (Intel Xeon).", "r²SCAN single point with density of states (16 atoms, 64 k-points, 512-point k-mesh for the density of states): 30 s on 16 vCPUs (Intel Xeon).", "r²SCAN+SOC single point with density of states (16 atoms, 64 k-points, 512-point k-mesh for the density of states): 2.3 min on 16 vCPUs (Intel Xeon).", "Together these used 2.5 vCPU-hours."]}}